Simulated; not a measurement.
{"formula": "SrMgP3O2N5", "space_group": "P2_1/c", "property": "point defect", "of": {"defect": "Al on Mg's site"}, "method": {"name": "HSE06 supercell at one k-point, with the atoms held where r²SCAN left them after a search in PBEsol, and corrected for its size", "program": "VASP 6.6.1, with our DFT code for the band gap and the permittivities, and pydefect 0.10.1 for the correction"}, "notes": ["Charges from +1 to −1 were calculated, in a supercell of 96 atoms whose images lie 9.6 Å apart. There, at one mean-value k-point, away from Γ, VASP relaxed eleven defect structures with PBEsol, and then, with r²SCAN, the best at each charge that the defect held. A relaxation stops, often at its first step in the second functional, once it is predicted to gain under 4 meV more in the first or 8 meV in the second, and that gain is counted. One that runs out of steps may have up to 50 meV left. The size correction (after Kumagai and Oba) uses a static permittivity of 9.3 to 10.6 by axis.", "Only the nearest neighbours are listed, so longer bonds may be left out.", "The remaining notes are on the crystal's structure and ground state.", "The gap in r²SCAN is typically 20 to 30% too narrow, by our tests."], "caution": "Some of these results are doubtful; see the notes after them.", "structure": {"cell": {"a": 6.942, "b": 6.622, "c": 13.954, "beta": 118.42}, "sites": [["Sr", "4e", 0.0188, 0.2457, 0.3935], ["Mg", "4e", 0.4797, 0.0065, 0.115], ["P", "4e", 0.2242, 0.2406, 0.7102], ["P", "4e", 0.2408, 0.7245, 0.9116], ["P", "4e", 0.4366, 0.5172, 0.1195], ["O", "4e", 0.2125, 0.0917, 0.1298], ["O", "4e", 0.2788, 0.55, 0.4502], ["N", "4e", 0.0142, 0.6997, 0.7992], ["N", "4e", 0.2295, 0.5822, 0.0029], ["N", "4e", 0.3243, 0.0239, 0.6971], ["N", "4e", 0.3911, 0.2046, 0.3381], ["N", "4e", 0.4478, 0.6889, 0.8898]], "relaxed_in": "r²SCAN", "starting_structure": "a calculated one from the Materials Project"}, "values": {"host_band_gap_eV": 5.62, "stable_charges": [1, 0, -1], "further_charges_may_be_stable": true, "transition_levels": [{"charges": "+1/0", "above_valence_band_eV": 4.9, "below_conduction_band_eV": 0.72}, {"charges": "0/-1", "above_valence_band_eV": 4.98, "below_conduction_band_eV": 0.63}]}, "ground_state": {"method": "r²SCAN", "program": "our DFT code", "energy_above_hull_meV_per_atom": 0, "magnetic_order": "none"}, "notes_on_the_results": {"notes": ["VASP then ran HSE06 on three of the defect's structures and on the perfect cell, with the atoms held. Those are the states that were stable in r²SCAN or might become so, and the hybrid hasn't tested any other charge. The valence-band top is the perfect cell's highest level, moved by r²SCAN's step from its k-point to the true top, and the gap of 5.6 eV is HSE06's by our DFT code.", "As the Fermi level rises through the gap, the defect's charge goes from +1 to 0, then −1. (+1/0) lies 4.90 eV above the valence-band top and 0.72 eV below the conduction-band bottom. (0/−1) lies 4.98 eV above the valence-band top and 0.63 eV below the conduction-band bottom.", "Counting from the valence-band top, the study from r²SCAN's energies, in the same gap, has (+1/0) at 4.15 eV. That study's energy at a charge of 0 isn't plain r²SCAN's, whose self-interaction tends to spread a carrier. The trapped electron's energy is taken from its orbital, as calculated in the same structure without that carrier. Not all of that study's levels are settled.", "At a charge of +1, it has 3 O at 1.89 to 2.19 Å and 3 N at 1.96 to 2.23 Å, where Mg had 3 O at 2.04 to 2.27 Å and 3 N at 2.09 to 2.32 Å. At a charge of 0, with one unpaired electron and 85% of the atoms' spin on one P, one N and one O, it has 3 O at 1.90 to 2.38 Å and 3 N at 1.99 Å, where Mg had 3 O at 2.04 to 2.27 Å and 3 N at 2.09 to 2.32 Å. At a charge of −1, it has 2 O at 1.92 to 2.21 Å and 2 N at 2.22 to 2.47 Å, where Mg had 3 O at 2.04 to 2.27 Å and 3 N at 2.09 to 2.32 Å (of which 1 O is now 2.88 Å away and 1 N is now 2.67 Å away), and lies 0.6 Å off the site.", "With self-interaction taken out, the study in r²SCAN traps an electron 1.47 eV from the conduction-band bottom, at a charge of 0. Methods can differ by half an eV or more on such a carrier, even on one structure.", "No starting structure put a second electron into the first one's distortion, so a state with two may lie lower than any here, which would deepen its level or add one.", "The charge 0 is stable by only 0.04 eV, which is within this method's error, so it may not be stable at all. In the study in r²SCAN, the last electron at a charge of −1 is bound hardly more deeply, if at all, than one that traps itself in the perfect crystal, which gains 0.66 eV with its self-interaction avoided. So it may belong or pass to the host, and that charge may not be stable. HSE06 often makes so wide a gap too narrow, by a few tenths of an eV or, in the widest, by over 2 eV, so levels may lie further from one edge or both than is given, and one just inside the true gap may be missed."], "on_the_method": {"known_error": "Twenty donors' levels were 0.13 eV from measured ones on average, but the eight deeper than 0.1 eV were 0.3 off and the worst 1.2."}}, "run_times": {"this_property": ["Our DFT code, r²SCAN single point (48 atoms, 18 k-points): 12 s on 16 vCPUs (Intel Xeon).", "Our DFT code, HSE06 single point with band energies (48 atoms, 8 k-points, bands at 1 k-point): 92 s on 16 vCPUs (AMD EPYC).", "Our DFT code, r²SCAN single point with band energies (48 atoms, 36 k-points, bands at 4 k-points): 18 s on 16 vCPUs (Intel Xeon).", "Our DFT code, r²SCAN DFPT Γ-point phonons, permittivity and Born charges with their ground state (48 atoms, 18 k-points, further k-points of its own for the field's response): 2.3 min on 16 vCPUs (AMD EPYC).", "pydefect, finite-size charge corrections, 18 runs: 2 to 4 s each on 4 vCPUs (AMD EPYC), summing to 38 s.", "Its runs, timed or not, include those on the perfect crystal, and the semilocal search for the defect's structures."]}}